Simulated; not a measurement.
{"material": "amorphous SiO₂/largely crystalline HfO₂ with an oxide layer of 75% Tl and 25% La", "family": "dipole layers between amorphous silica and largely crystalline hafnia", "design": {"dopant": "Tl", "codopant": "La", "share": 25}, "added_cations_1e14_per_cm2": {"La": 1.81, "Tl": 5.44}, "method": "Learned potentials made this structure. NEP89 quenched the two films, and PET-MAD relaxed them, and then, with every mass set to 25 u, melted the middle of the stack at 5000 K, held it at 3200 K for 4.5 ps, cooled it to 1400 K in 9 ps and then to 100 K, and relaxed it. r²SCAN at 500 eV (PAW, Γ point, dipole correction) then relaxed it for up to 12 steps, towards 0.12 eV/Å. Atoms tagged 0 stayed where the potentials put them, and those tagged 2 moved as one body. The undoped stacks' and crystalline oxides' values were calculated beforehand in the DFT code, with the same PAW files. A threshold shift is the vacuum step of a blank, which is the same stack with a layer of HfO₂, less this stack's.", "check_against_measurements": "This method missed its check: for six elements, differences between mean shifts were 0.32 V off, where 0.25 was allowed and predicting no change gives 0.44. That supports a large change's direction, and not its size. The other quantities are unchecked. No measured shift was compared for Tl.", "limits": "There is no silicon channel, gate metal or fixed charge, and the layer was put at the interface by hand. The potentials have no explicit long-range electrostatics. PET-MAD's energies favour large dipoles more than r²SCAN's do, so it probably exaggerates differences between layers. The slab's free faces can set its gap. The melt's height is fixed by an assumed volume for each oxide, which the added thickness mostly repeats.", "note": "This is one small glass. Its step scatters from glass to glass by 0.6 to 1.2 V, depending on the layer, so only the mean of many is a prediction. A state's shares are as the DFT code divides it among the atoms, and another division would give other shares.", "zero_of_the_shifts": "The blank only adds HfO₂ to HfO₂, which should shift nothing, yet its vacuum step lies 0.26 ± 0.05 V from that of the stack with no layer, for an unknown cause. So the zero of these shifts is unsure by about that much, and those from the blank were mostly more negative than the measured ones.", "threshold_shift_of_all_cells_V": {"mean": -1.09, "standard_error": 0.087, "cells": 125, "mean_from_the_stack_with_no_layer": -0.82}, "r2SCAN": {"vacuum_step_hafnia_less_silica_eV": 0.907, "slab_gap_eV": 2.714, "highest_filled_state_shares": {"O": 0.9, "Si": 0.0, "Hf": 0.04, "Tl": 0.05, "La": 0.0}, "lowest_empty_state_shares": {"O": 0.53, "Si": 0.39, "Hf": 0.0, "Tl": 0.08, "La": 0.0}, "threshold_shift_V": -2.547, "largest_force_left_eV_per_angstrom": 0.174, "dopants": {"La": {"effective_coordination_number": 4.68, "oxygen_bond_angstrom": 2.354, "share_of_its_oxygens_on_Si": 0.44, "share_of_its_oxygens_on_Hf": 0.67}, "Tl": {"effective_coordination_number": 2.98, "oxygen_bond_angstrom": 2.581, "share_of_its_oxygens_on_Si": 0.44, "share_of_its_oxygens_on_Hf": 0.69}}, "Si_O_Si_bridges": 42, "oxygens_on_one_Si": 10, "O_O_bonds": 0}, "HSE06_on_that_structure": {"vacuum_step_hafnia_less_silica_eV": 0.94, "slab_gap_eV": 3.465}, "structure_from_the_learned_potentials": {"cell_angstrom": [10.5, 10.5, 29.0], "elements": "O O Si O Si O Si O O O O Si O Si O O Si O O O O O O Si O O O O Si O O O Si Si Si O O Si O O Si O Si O O Si Si O O Si O Si Si O Si Si O O O O O O O O O O O Si O O Si Si O O Hf Hf O O O Hf Hf O O O O Hf Hf O Hf O Hf Hf O O O O O O O Hf Hf O O O O O O O O O Hf Hf O O O Hf Hf O O Hf O Hf O O O O Hf O Hf Hf O Hf Hf O O O O O Hf O Hf O O O O Tl O Tl Tl Tl Tl La O O O Tl La O", "tags": "00001100111011010101000000110000100001011011001110101111010001100100101011122122111212212221211121221111211112211212122221222111222112221212122111111111111111", "positions_angstrom": [[2.664, 7.051, 7.326], [5.564, 3.476, 7.798], [6.219, 0.589, 6.828], [2.446, 10.055, 8.738], [5.603, 4.986, 13.462], [1.15, 7.083, 16.576], [6.163, 3.412, 6.297], [1.375, 8.033, 5.293], [9.504, 8.599, 14.128], [6.704, 6.576, 9.925], [0.033, 7.51, 12.023], [8.824, 4.387, 7.115], [5.446, 8.225, 11.677], [4.224, 4.058, 11.592], [7.292, 1.156, 7.94], [0.985, 5.529, 10.511], [5.41, 6.345, 5.804], [4.099, 7.043, 9.699], [6.736, 7.254, 5.494], [10.485, 10.303, 9.671], [0.376, 8.959, 7.545], [8.032, 5.595, 7.795], [9.531, 3.603, 8.355], [0.558, 3.048, 8.377], [3.46, 4.846, 8.376], [6.916, 9.828, 6.093], [2.648, 3.981, 11.796], [5.114, 3.511, 12.833], [0.179, 8.973, 5.946], [4.008, 6.889, 5.11], [3.392, 2.081, 8.398], [5.607, 4.732, 5.48], [1.107, 4.038, 11.195], [7.649, 8.38, 6.285], [3.836, 6.4, 8.253], [9.908, 4.815, 5.975], [5.872, 1.86, 5.831], [9.685, 8.799, 12.583], [5.21, 6.528, 7.402], [1.239, 7.995, 9.8], [9.501, 10.456, 10.909], [7.77, 8.082, 7.895], [5.343, 6.964, 10.765], [9.316, 6.844, 9.728], [9.162, 8.438, 5.648], [3.307, 0.58, 7.775], [7.932, 6.794, 8.879], [10.414, 10.318, 12.276], [8.48, 1.135, 10.389], [0.934, 4.253, 5.869], [10.492, 3.752, 12.257], [4.21, 3.451, 8.661], [7.123, 1.024, 9.542], [2.07, 9.176, 18.867], [1.03, 9.328, 8.936], [4.602, 8.459, 16.498], [0.987, 2.714, 5.248], [4.698, 3.451, 10.199], [1.383, 4.032, 7.398], [1.86, 5.415, 5.236], [4.829, 0.07, 7.524], [1.095, 3.011, 9.888], [8.575, 9.158, 11.376], [2.594, 0.757, 6.32], [7.766, 3.491, 6.316], [4.898, 5.624, 11.766], [0.278, 0.039, 5.44], [2.464, 6.873, 5.706], [5.785, 0.775, 10.226], [0.528, 1.597, 7.629], [0.241, 6.937, 10.507], [1.073, 1.298, 6.099], [7.118, 5.389, 13.431], [10.034, 1.868, 18.148], [8.819, 5.277, 19.674], [2.462, 8.746, 23.47], [0.992, 8.749, 22.076], [4.986, 6.774, 20.205], [8.963, 8.757, 21.869], [2.464, 1.744, 23.469], [8.424, 9.051, 19.56], [7.379, 0.276, 20.103], [5.906, 8.777, 19.05], [1.317, 10.497, 23.89], [2.058, 1.455, 18.57], [2.463, 5.242, 23.467], [10.38, 3.495, 22.354], [2.35, 3.536, 19.974], [7.717, 5.248, 23.454], [3.761, 6.995, 23.84], [5.126, 6.996, 22.364], [3.574, 1.908, 19.77], [3.76, 10.495, 23.845], [4.891, 3.539, 20.253], [10.068, 8.682, 18.374], [4.817, 1.986, 18.184], [8.963, 1.746, 21.872], [5.982, 7.544, 16.45], [0.995, 5.245, 22.071], [5.124, 10.496, 22.366], [3.449, 5.282, 19.826], [4.922, 10.007, 16.83], [9.997, 0.088, 20.144], [2.499, 7.075, 20.163], [3.709, 8.75, 21.884], [7.576, 3.593, 20.064], [10.27, 6.743, 20.219], [3.941, 7.633, 17.81], [10.12, 3.478, 20.223], [6.239, 8.748, 22.07], [5.127, 3.495, 22.363], [0.929, 3.496, 18.439], [7.875, 9.883, 17.756], [6.241, 1.744, 22.077], [10.015, 4.997, 18.106], [10.382, 6.997, 22.352], [3.858, 8.593, 19.725], [9.014, 7.0, 23.822], [6.57, 10.494, 23.888], [7.716, 8.748, 23.455], [8.967, 5.248, 21.869], [6.075, 6.802, 18.351], [1.316, 3.496, 23.89], [9.012, 10.499, 23.832], [3.713, 1.743, 21.883], [0.749, 10.467, 16.352], [0.621, 0.026, 18.347], [1.739, 3.587, 16.58], [7.718, 1.745, 23.46], [10.378, 10.499, 22.357], [3.761, 3.492, 23.839], [6.117, 0.224, 18.371], [8.708, 1.862, 19.738], [6.241, 5.248, 22.069], [6.572, 3.5, 23.885], [1.319, 6.994, 23.885], [4.719, 5.079, 18.131], [9.011, 3.498, 23.825], [1.026, 7.259, 18.722], [3.713, 5.242, 21.883], [6.171, 3.557, 18.619], [0.995, 1.748, 22.075], [6.572, 6.998, 23.883], [4.505, 0.074, 20.096], [4.632, 5.376, 14.624], [9.387, 5.265, 15.777], [7.327, 1.982, 18.072], [4.097, 10.162, 11.662], [2.906, 1.588, 15.857], [8.263, 4.055, 11.541], [8.729, 0.878, 15.949], [3.025, 5.536, 16.292], [7.786, 7.1, 19.518], [7.297, 5.155, 18.03], [3.568, 8.246, 15.284], [6.782, 8.048, 14.031], [1.255, 8.728, 15.129], [1.999, 5.409, 18.416]]}, "structure_after_r2SCAN": {"cell_angstrom": [10.5, 10.5, 29.0], "elements": "O O Si O Si O Si O O O O Si O Si O O Si O O O O O O Si O O O O Si O O O Si Si Si O O Si O O Si O Si O O Si Si O O Si O Si Si O Si Si O O O O O O O O O O O Si O O Si Si O O Hf Hf O O O Hf Hf O O O O Hf Hf O Hf O Hf Hf O O O O O O O Hf Hf O O O O O O O O O Hf Hf O O O Hf Hf O O Hf O Hf O O O O Hf O Hf Hf O Hf Hf O O O O O Hf O Hf O O O O Tl O Tl Tl Tl Tl La O O O Tl La O", "tags": "00001100111011010101000000110000100001011011001110101111010001100100101011122122111212212221211121221111211112211212122221222111222112221212122111111111111111", "positions_angstrom": [[2.664, 7.051, 7.326], [5.564, 3.476, 7.798], [6.219, 0.589, 6.828], [2.446, 10.055, 8.738], [5.34, 5.324, 13.517], [0.979, 8.643, 16.362], [6.163, 3.412, 6.297], [1.375, 8.033, 5.293], [9.489, 8.958, 14.121], [6.653, 6.604, 9.895], [-0.085, 7.588, 12.042], [8.824, 4.387, 7.115], [5.43, 8.354, 11.603], [4.182, 4.188, 11.591], [7.292, 1.156, 7.94], [0.8, 5.529, 10.569], [5.41, 6.345, 5.804], [4.065, 7.116, 9.657], [6.736, 7.254, 5.494], [10.48, 10.344, 9.614], [0.376, 8.959, 7.545], [8.032, 5.595, 7.795], [9.531, 3.603, 8.355], [0.558, 3.048, 8.377], [3.46, 4.846, 8.376], [6.916, 9.828, 6.093], [2.606, 4.111, 11.723], [4.916, 3.78, 12.977], [0.179, 8.973, 5.946], [4.008, 6.889, 5.11], [3.392, 2.081, 8.398], [5.607, 4.732, 5.48], [1.05, 4.036, 11.205], [7.649, 8.38, 6.285], [3.836, 6.4, 8.253], [9.908, 4.815, 5.975], [5.872, 1.86, 5.831], [9.674, 8.94, 12.576], [5.21, 6.528, 7.402], [1.185, 8.002, 9.831], [9.536, 10.576, 10.865], [7.77, 8.082, 7.895], [5.31, 7.074, 10.726], [9.255, 6.91, 9.734], [9.162, 8.438, 5.648], [3.307, 0.58, 7.775], [7.898, 6.797, 8.88], [10.489, 10.434, 12.206], [8.534, 1.268, 10.344], [0.934, 4.253, 5.869], [10.542, 3.597, 12.312], [4.21, 3.451, 8.661], [7.148, 1.087, 9.55], [1.829, 10.773, 18.592], [1.027, 9.327, 8.943], [4.35, 10.006, 16.203], [0.987, 2.714, 5.248], [4.68, 3.508, 10.224], [1.383, 4.032, 7.398], [1.86, 5.415, 5.236], [4.829, 0.07, 7.524], [1.096, 3.028, 9.878], [8.58, 9.329, 11.365], [2.594, 0.757, 6.32], [7.766, 3.491, 6.316], [4.844, 5.758, 11.704], [0.278, 0.039, 5.44], [2.464, 6.873, 5.706], [5.821, 0.882, 10.261], [0.528, 1.597, 7.629], [0.148, 6.975, 10.55], [1.073, 1.298, 6.099], [6.877, 5.598, 13.628], [9.761, 3.456, 17.884], [8.56, 6.879, 19.428], [2.208, 10.337, 23.224], [0.737, 10.34, 21.83], [4.729, 8.37, 19.943], [8.708, 10.348, 21.623], [2.209, 3.335, 23.223], [8.179, 10.647, 19.308], [7.109, 1.864, 19.823], [5.644, 10.371, 18.771], [1.062, 12.088, 23.644], [1.785, 3.061, 18.342], [2.208, 6.833, 23.221], [10.125, 5.086, 22.108], [2.107, 5.121, 19.755], [7.462, 6.838, 23.208], [3.506, 8.586, 23.594], [4.871, 8.587, 22.118], [3.328, 3.492, 19.527], [3.505, 12.086, 23.599], [4.638, 5.13, 20.002], [9.825, 10.266, 18.14], [4.559, 3.576, 17.935], [8.708, 3.337, 21.626], [5.711, 9.063, 16.164], [0.74, 6.836, 21.825], [4.869, 12.087, 22.12], [3.201, 6.867, 19.597], [4.672, 11.556, 16.518], [9.74, 1.687, 19.888], [2.247, 8.666, 19.905], [3.454, 10.341, 21.638], [7.323, 5.173, 19.821], [10.014, 8.321, 19.97], [3.688, 9.226, 17.533], [9.872, 5.057, 19.972], [5.984, 10.338, 21.824], [4.872, 5.086, 22.118], [0.682, 5.074, 18.258], [7.627, 11.48, 17.479], [5.986, 3.335, 21.831], [9.761, 6.572, 17.874], [10.127, 8.587, 22.106], [3.595, 10.189, 19.475], [8.759, 8.59, 23.576], [6.316, 12.085, 23.642], [7.461, 10.338, 23.21], [8.712, 6.839, 21.623], [5.821, 8.394, 18.12], [1.061, 5.087, 23.644], [8.757, 12.09, 23.586], [3.458, 3.334, 21.637], [0.402, 12.029, 16.109], [0.366, 1.609, 18.113], [1.398, 5.198, 16.317], [7.463, 3.336, 23.214], [10.123, 12.09, 22.111], [3.506, 5.083, 23.594], [5.848, 1.804, 18.08], [8.443, 3.448, 19.5], [5.986, 6.838, 21.824], [6.317, 5.091, 23.639], [1.064, 8.584, 23.639], [4.458, 6.667, 17.883], [8.756, 5.089, 23.579], [0.776, 8.835, 18.476], [3.458, 6.833, 21.637], [5.926, 5.144, 18.379], [0.74, 3.338, 21.829], [6.318, 8.589, 23.637], [4.239, 1.658, 19.827], [4.278, 5.995, 14.452], [9.503, 6.417, 15.527], [7.077, 3.572, 17.804], [4.1, 10.297, 11.868], [2.576, 3.202, 15.564], [8.152, 3.805, 12.304], [8.461, 2.588, 15.812], [2.816, 7.071, 16.083], [7.527, 8.705, 19.272], [7.033, 6.75, 17.807], [3.355, 9.708, 14.951], [6.76, 8.288, 14.067], [0.983, 10.283, 14.936], [1.754, 6.968, 18.184]]}, "run_times": ["melt and quench of 2 cells with the learned potential PET-MAD, 64 runs (158 atoms): 2,806 to 4,915 s each on 4 vCPUs (AMD EPYC, Intel Xeon).", "r²SCAN relaxation, 125 runs (158 atoms): 82 to 870 s each on 16 vCPUs (AMD EPYC, Intel Xeon).", "HSE06 single point, 4 runs (158 atoms): 416 to 994 s each on 16 vCPUs (AMD EPYC, Intel Xeon)."]}